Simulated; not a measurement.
{"formula": "Y6Cu2Ga", "space_group": "Immm", "property": "magnetic ground state among collinear orders", "method": {"name": "r²SCAN", "program": "dft", "known_error": "On metals with no moment on V to Ni or in an f shell in our tests, it told rightly whether a magnet has a net moment or is an antiferromagnet in 4 of 7, gave moments to 7 of 18 that have no magnetic order, and made weak magnets' moments several times too large. Its competing phases and elements may have used any of our builds. Put on one zero, their energies agreed within 0.13 meV per atom in nine of ten, but about one magnetic run in fifty ended in another state."}, "structure": {"cell": {"a": 9.392, "b": 9.84, "c": 10.038}, "sites": [["Y", "8l", 0, 0.3103, 0.2395], ["Y", "8m", 0.1938, 0, 0.1736], ["Y", "8n", 0.2775, 0.3204, 0], ["Cu", "4g", 0, 0.1576, 0], ["Cu", "4i", 0, 0, 0.3812], ["Ga", "2b", 0, 0.5, 0.5], ["Ga", "2d", 0.5, 0, 0.5]], "relaxed_in": "r²SCAN", "starting_structure": "a calculated one from the Alexandria database"}, "values": {"magnetic_order": "none", "kind_of_order_is_decided_in_this_method": true, "net_moment_μB_per_formula_unit": 0.0}, "ground_state": {"method": "r²SCAN", "program": "dft", "energy_above_hull_meV_per_atom": 27}, "notes_on_the_results": {"notes": ["No lower state came from starting with parallel or opposed spins. The relaxation ended with a net 0.42 μB in its cell of 18 atoms, which counts as only a trace, so the final run had no spin."]}}